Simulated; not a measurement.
{"formula": "Na3VSi4O11·H2O", "space_group": "P-1", "property": "effective masses", "method": {"name": "r²SCAN+U without spin–orbit coupling or phonons, as the bare bands' conductivity masses, averaged over each edge's carriers at 300 K", "program": "The DFT code and BoltzTraP2 26.3.1"}, "notes": ["A carrier's mass is the harmonic mean over directions.", "The distance to the next band is the least at one k-point, among the states within 0.1 eV of the edge.", "A density-of-states mass is that of one band with both spins which would hold as many carriers.", "The moments are held in their order, which a real crystal may have lost at 300 K. Another order, even of nearly the same energy, can halve or double a heavy mass.", "Values are capped at 50 mₑ. A heavier mass is only rough, and the interpolation's noise can make it far too light.", "These masses can depend strongly on the U, and with the same U two codes differed by a quarter in one of our tests. Real carriers in such a crystal may hop as small polarons, which are left out.", "Coordinates of k are in the reciprocal axes of the conventional cell.", "The remaining notes are on the crystal's structure and ground state.", "In our tests on oxides, the gap in r²SCAN with a U missed measured ones by 0.5 eV on average, and was about as often too wide as too narrow.", "r²SCAN+U can choose the wrong magnetic order, or give one to a crystal that really has none."], "caution": "Some of these results are doubtful; see the notes after them.", "structure": {"cell": {"a": 7.501, "b": 8.685, "c": 9.053, "alpha": 62.59, "beta": 83.56, "gamma": 88.32}, "sites": [["Na", "2i", 0.1324, 0.6015, 0.1761], ["Na", "2i", 0.1583, 0.1477, 0.5769], ["Na", "2i", 0.3539, 0.2613, 0.8737], ["V", "1a", 0, 0, 0], ["V", "1e", 0.5, 0.5, 0], ["H", "2i", 0.2982, 0.524, 0.4636], ["H", "2i", 0.3987, 0.436, 0.3615], ["Si", "2i", 0.1019, 0.2528, 0.1709], ["Si", "2i", 0.2364, 0.9085, 0.3049], ["Si", "2i", 0.2801, 0.7093, 0.6796], ["Si", "2i", 0.3854, 0.907, 0.8462], ["O", "2i", 0.0576, 0.2128, 0.0223], ["O", "2i", 0.0696, 0.6646, 0.761], ["O", "2i", 0.1023, 0.8378, 0.2254], ["O", "2i", 0.139, 0.0654, 0.3381], ["O", "2i", 0.2332, 0.0328, 0.8629], ["O", "2i", 0.2694, 0.3816, 0.1213], ["O", "2i", 0.2816, 0.7505, 0.484], ["O", "2i", 0.2869, 0.4311, 0.4339], ["O", "2i", 0.346, 0.8887, 0.678], ["O", "2i", 0.4, 0.7178, 0.9991], ["O", "2i", 0.4084, 0.5519, 0.7693], ["O", "2i", 0.4255, 0.9847, 0.1893]], "relaxed_in": "r²SCAN+U (U = 1 eV on V)", "starting_structure": "a calculated one from the Materials Project"}, "values": {"electron_mass_mₑ": "over 50", "electron_masses_by_direction_mₑ": {"at 12° from b": "over 50", "at 12° from the normal to the bc plane": "over 50", "at 4° from the normal to the ab plane": "over 50"}, "electron_density_of_states_mass_mₑ": 13, "effective_density_of_conduction_states_at_300_K_per_cm3": 1.2e+21, "conduction_bottom_at": "zone-boundary point k = (0, 0, 0.5)", "distance_to_the_next_conduction_band_of_its_spin_eV": 0.12, "distance_to_the_conduction_bottom_of_the_other_spin_eV": 1.23, "hole_mass_mₑ": "over 50", "hole_masses_by_direction_mₑ": {"at 17° from [1−10]": "over 50", "at 15° from [110]": "over 50", "at 13° from the normal to the ab plane": "over 50"}, "hole_density_of_states_mass_mₑ": 15, "effective_density_of_valence_states_at_300_K_per_cm3": 1.4e+21, "valence_top_at": "zone-boundary point k = (0.5, 0, 0.5)", "distance_to_the_next_valence_band_of_its_spin_eV": 0.03, "distance_to_the_valence_top_of_the_other_spin_eV": 2.24}, "ground_state": {"method": "r²SCAN+U", "program": "dft", "energy_above_hull_meV_per_atom": 4, "magnetic_order": "ferromagnetic", "kind_of_order_is_decided_in_this_method": false}, "notes_on_the_results": {"notes": ["The conduction band comes within 0.02 eV of its bottom at a point near k = (−0.29, 0.17, 0.47) too.", "Electrons, whose edge lies at the zone-boundary point k = (0, 0, 0.5): 160 mₑ at 12° from b, 420 at 12° from the normal to the bc plane and 2300 at 4° from the normal to the ab plane, with a harmonic mean of 330. Their band comes within 0.02 eV of that edge at a point near k = (−0.29, 0.17, 0.47), where the gap counts as direct. Their density-of-states mass, that of one band with both spins which would hold as many carriers as all their valleys do, is 13.4 mₑ. At the edge's own wavevector, the next band of its spin lies 0.17 eV higher. Among the states within 0.1 eV of the edge, that vertical distance falls to about 0.12 eV. The other spin's edge lies about 1.23 eV higher.", "The valence band comes within 0.02 eV of its top at a point near k = (−0.29, 0.17, 0.47) too.", "Holes, whose edge lies at the zone-boundary point k = (0.5, 0, 0.5): 120 mₑ at 17° from [1−10], 170 at 15° from [110] and 400 at 13° from the normal to the ab plane, with a harmonic mean of 180. Their band comes within 0.02 eV of that edge at a point near k = (−0.29, 0.17, 0.47), where the gap counts as direct. Their density-of-states mass, that of one band with both spins which would hold as many carriers as all their valleys do, is 14.8 mₑ. At the edge's own wavevector, the next band of its spin lies 0.06 eV lower. Among the states within 0.1 eV of the edge, that vertical distance falls to about 0.03 eV. The other spin's edge lies about 2.24 eV lower.", "HSE06 puts the valence top at zone-boundary point k = (0, 0, 0.5), so the holes' masses may differ from these.", "The gap of these bands, 1.73 eV, is well under HSE06's, 3.40, but HSE06 can overstate the gaps of such compounds, so either may be the nearer.", "The remaining notes are on the crystal's structure and ground state.", "The magnetic order is undecided, since the lowest states are too close to rank with confidence."], "on_the_method": {"known_error": "We have no test on magnets or on bands as narrow as its electrons' and holes', whose masses depend strongly on the functional and the U, and whose real carriers often hop as small polarons."}}, "run_times": {"this_property": ["r²SCAN+U single point with band energies, 5 runs (44 atoms, 96 k-points, spin-polarised): from 41 s (bands at 40 k-points) to 5.5 min (bands at 320 k-points) on 16 vCPUs, summing to 13 min.", "BoltzTraP2, band interpolation and Boltzmann transport (44 atoms, 6 bands, 61 irreducible k-points): 3 s on 4 vCPUs (AMD EPYC).", "Together these used 3.5 vCPU-hours."]}}